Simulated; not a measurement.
{"series": "Ions by the loss of GeH3 from MMe2(GeH3), in the gas", "what_changes": "the central atom, M", "about": "These values are gathered from the members' own records, and the series may have further members that aren't given here. A pair of members is compared in the methods that have both. The methods disagree on it if two put it in opposite orders, each by more than any stated margin, and it's otherwise too close to tell if one is within that margin. Signs are counted likewise. A percentage is null where the mean size is within the margin. Agreement between methods doesn't show that they're right.", "quantities": [{"quantity": "the threshold at 0 K of dissociative attachment, with the electron on what is lost, in eV", "methods_and_checks": ["A threshold is the least energy that an electron has to bring for the parts at rest, with no barrier or resonance calculated, and a negative one means that the step gives out energy. Single points in PySCF, in a triple-zeta basis with diffuse functions (quadruple zeta for CCSD(T)), on ωB97X-D3(BJ) structures, with a shared spin–orbit shift and, unless the value is vertical, zero-point energy. A member may never have been made. Each ion has the lowest form that any start reached. Other isomers weren't searched for, and may lie lower. Thresholds of attachment aren't checked against measurements."], "members": [{"member": "e⁻ + AlMe2(GeH3) → AlMe2 + GeH3⁻", "ωB97M-V": 1.39, "PBE0-D3(BJ)": 1.33, "r²SCAN-D4": 1.25, "B2GP-PLYP-D3(BJ)": 1.47, "CCSD(T)": 1.42}, {"member": "e⁻ + GaMe2(GeH3) → GaMe2 + GeH3⁻", "ωB97M-V": 1.22, "PBE0-D3(BJ)": 1.27, "r²SCAN-D4": 1.19, "B2GP-PLYP-D3(BJ)": 1.42, "CCSD(T)": 1.33}, {"member": "e⁻ + InMe2(GeH3) → InMe2 + GeH3⁻", "ωB97M-V": 0.98, "PBE0-D3(BJ)": 1.0, "r²SCAN-D4": 0.89, "B2GP-PLYP-D3(BJ)": 1.15, "CCSD(T)": 1.04}], "agreement": {"margin": 0.05, "all methods": {"on_each_member's_sign": {"agree": 3, "disagree": 0}, "on_each_pair's_order": {"agree": 2, "disagree": 0, "too_close_to_tell": 1}}, "PBE0-D3(BJ) against ωB97M-V": {"on_each_member's_sign": {"agree": 3, "disagree": 0}, "on_each_pair's_order": {"agree": 3, "disagree": 0}, "mean_difference": 0.00333, "mean_absolute_difference_as_percent_of_the_mean_size": 3.6, "mean_absolute_difference_in_changes_between_members_as_percent_of_their_mean_size": 26.8}, "r²SCAN-D4 against ωB97M-V": {"on_each_member's_sign": {"agree": 3, "disagree": 0}, "on_each_pair's_order": {"agree": 3, "disagree": 0}, "mean_difference": -0.0867, "mean_absolute_difference_as_percent_of_the_mean_size": 7.2, "mean_absolute_difference_in_changes_between_members_as_percent_of_their_mean_size": 26.8}, "B2GP-PLYP-D3(BJ) against ωB97M-V": {"on_each_member's_sign": {"agree": 3, "disagree": 0}, "on_each_pair's_order": {"agree": 2, "disagree": 0, "too_close_to_tell": 1}, "mean_difference": 0.15, "mean_absolute_difference_as_percent_of_the_mean_size": 12.5, "mean_absolute_difference_in_changes_between_members_as_percent_of_their_mean_size": 29.3}, "CCSD(T) against ωB97M-V": {"on_each_member's_sign": {"agree": 3, "disagree": 0}, "on_each_pair's_order": {"agree": 3, "disagree": 0}, "mean_difference": 0.0667, "mean_absolute_difference_as_percent_of_the_mean_size": 5.6, "mean_absolute_difference_in_changes_between_members_as_percent_of_their_mean_size": 19.5}}}, {"quantity": "the threshold at 0 K of dissociative ionisation, in eV", "methods_and_checks": ["A threshold is the least energy that an electron has to bring for the parts at rest, with no barrier or resonance calculated, and a negative one means that the step gives out energy. Single points in PySCF, in a triple-zeta basis with diffuse functions (quadruple zeta for CCSD(T)), on ωB97X-D3(BJ) structures, with a shared spin–orbit shift and, unless the value is vertical, zero-point energy. A member may never have been made. Each ion has the lowest form that any start reached. Other isomers weren't searched for, and may lie lower. The check that follows covers only the members that are marked as within it. On 16 measured thresholds of dissociative ionisation (of halomethanes, three hydrides and three carbonyls), ωB97M-V is off by a mean of 0.25 eV (2.1%), which passes the limit of 3% that was set beforehand, as do its trends."], "members": [{"member": "e⁻ + AlMe2(GeH3) → AlMe2⁺ + GeH3 + 2 e⁻", "ωB97M-V": 9.02, "PBE0-D3(BJ)": 9.11, "r²SCAN-D4": 9.09, "B2GP-PLYP-D3(BJ)": 9.1, "CCSD(T)": 9.2}, {"member": "e⁻ + GaMe2(GeH3) → GaMe2⁺ + GeH3 + 2 e⁻", "ωB97M-V": 8.73, "PBE0-D3(BJ)": 8.76, "r²SCAN-D4": 8.77, "B2GP-PLYP-D3(BJ)": 8.81, "CCSD(T)": 8.89}, {"member": "e⁻ + InMe2(GeH3) → InMe2⁺ + GeH3 + 2 e⁻", "ωB97M-V": 8.43, "PBE0-D3(BJ)": 8.39, "r²SCAN-D4": 8.37, "B2GP-PLYP-D3(BJ)": 8.46, "CCSD(T)": 8.5}], "agreement": {"margin": 0.05, "all methods": {"on_each_member's_sign": {"agree": 3, "disagree": 0}, "on_each_pair's_order": {"agree": 3, "disagree": 0}}, "PBE0-D3(BJ) against ωB97M-V": {"on_each_member's_sign": {"agree": 3, "disagree": 0}, "on_each_pair's_order": {"agree": 3, "disagree": 0}, "mean_difference": 0.0267, "mean_absolute_difference_as_percent_of_the_mean_size": 0.6, "mean_absolute_difference_in_changes_between_members_as_percent_of_their_mean_size": 22.0}, "r²SCAN-D4 against ωB97M-V": {"on_each_member's_sign": {"agree": 3, "disagree": 0}, "on_each_pair's_order": {"agree": 3, "disagree": 0}, "mean_difference": 0.0167, "mean_absolute_difference_as_percent_of_the_mean_size": 0.6, "mean_absolute_difference_in_changes_between_members_as_percent_of_their_mean_size": 22.0}, "B2GP-PLYP-D3(BJ) against ωB97M-V": {"on_each_member's_sign": {"agree": 3, "disagree": 0}, "on_each_pair's_order": {"agree": 3, "disagree": 0}, "mean_difference": 0.0633, "mean_absolute_difference_as_percent_of_the_mean_size": 0.7, "mean_absolute_difference_in_changes_between_members_as_percent_of_their_mean_size": 8.5}, "CCSD(T) against ωB97M-V": {"on_each_member's_sign": {"agree": 3, "disagree": 0}, "on_each_pair's_order": {"agree": 3, "disagree": 0}, "mean_difference": 0.137, "mean_absolute_difference_as_percent_of_the_mean_size": 1.6, "mean_absolute_difference_in_changes_between_members_as_percent_of_their_mean_size": 18.6}}}, {"quantity": "the threshold at 0 K of dissociative attachment, with the electron on what remains, in eV", "methods_and_checks": ["A threshold is the least energy that an electron has to bring for the parts at rest, with no barrier or resonance calculated, and a negative one means that the step gives out energy. Single points in PySCF, in a triple-zeta basis with diffuse functions (quadruple zeta for CCSD(T)), on ωB97X-D3(BJ) structures, with a shared spin–orbit shift and, unless the value is vertical, zero-point energy. A member may never have been made. Each ion has the lowest form that any start reached. Other isomers weren't searched for, and may lie lower. Thresholds of attachment aren't checked against measurements."], "members": [{"member": "e⁻ + AlMe2(GeH3) → AlMe2⁻ + GeH3", "ωB97M-V": 2.09, "PBE0-D3(BJ)": 2.13, "r²SCAN-D4": 2.11, "B2GP-PLYP-D3(BJ)": 2.19, "CCSD(T)": 2.04}, {"member": "e⁻ + GaMe2(GeH3) → GaMe2⁻ + GeH3", "ωB97M-V": 1.87, "PBE0-D3(BJ)": 1.96, "r²SCAN-D4": 1.89, "B2GP-PLYP-D3(BJ)": 2.01, "CCSD(T)": 1.89}, {"member": "e⁻ + InMe2(GeH3) → InMe2⁻ + GeH3", "ωB97M-V": 1.38, "PBE0-D3(BJ)": 1.42, "r²SCAN-D4": 1.3, "B2GP-PLYP-D3(BJ)": 1.44, "CCSD(T)": 1.32}], "agreement": {"margin": 0.05, "all methods": {"on_each_member's_sign": {"agree": 3, "disagree": 0}, "on_each_pair's_order": {"agree": 3, "disagree": 0}}, "PBE0-D3(BJ) against ωB97M-V": {"on_each_member's_sign": {"agree": 3, "disagree": 0}, "on_each_pair's_order": {"agree": 3, "disagree": 0}, "mean_difference": 0.0567, "mean_absolute_difference_as_percent_of_the_mean_size": 3.2, "mean_absolute_difference_in_changes_between_members_as_percent_of_their_mean_size": 7.0}, "r²SCAN-D4 against ωB97M-V": {"on_each_member's_sign": {"agree": 3, "disagree": 0}, "on_each_pair's_order": {"agree": 3, "disagree": 0}, "mean_difference": -0.0133, "mean_absolute_difference_as_percent_of_the_mean_size": 2.2, "mean_absolute_difference_in_changes_between_members_as_percent_of_their_mean_size": 14.1}, "B2GP-PLYP-D3(BJ) against ωB97M-V": {"on_each_member's_sign": {"agree": 3, "disagree": 0}, "on_each_pair's_order": {"agree": 3, "disagree": 0}, "mean_difference": 0.1, "mean_absolute_difference_as_percent_of_the_mean_size": 5.6, "mean_absolute_difference_in_changes_between_members_as_percent_of_their_mean_size": 11.3}, "CCSD(T) against ωB97M-V": {"on_each_member's_sign": {"agree": 3, "disagree": 0}, "on_each_pair's_order": {"agree": 3, "disagree": 0}, "mean_difference": -0.03, "mean_absolute_difference_as_percent_of_the_mean_size": 2.4, "mean_absolute_difference_in_changes_between_members_as_percent_of_their_mean_size": 11.3}}}]}